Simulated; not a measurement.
{"formula": "CaPb2I6", "space_group": "R-3m", "property": "orbital make-up of the electronic states", "method": {"name": "r²SCAN+rVV10, with Löwdin's projections of the states", "program": "our DFT code", "known_error": "In our tests on 61 crystals, our DFT code and VASP agreed within 0.05 eV on a centre and 1 point on a share nine times in ten, but another choice of orbitals often changes a share by 10 to 60% of itself, and typically moves a centre by 0.1 eV, or by 0.3 for an early metal's d and 0.7 for a metal's p."}, "notes": ["Our DFT code projects the states on free atoms' orbitals, made orthogonal by Löwdin's method, and our own script averages over energy, so counts and shares are approximate.", "A shell's centre is the mean energy of the middle 80% of its filled states, over all its element's atoms, and its marks are the means around their 10% and 90% points. Its count includes its share of the bonds, so a formally empty shell has one too.", "Energies are from the valence-band top, and states are counted down to −17 eV. A shell may have gaps between its marks, so its centre is a mean and needn't be a level. Weight in a distant band can pull a mark far out, and the centre too.", "The shares of the highest filled and the lowest empty state are means over any states that are degenerate with them. Those within 0.3 eV can differ, since a flatter band nearby can outweigh that state.", "The rest of the states lies in shells that aren't named, such as most elements' outer s, or in no orbital, as between the atoms. Most metals' empty p shells aren't projected on, so their neighbours' counts and shares take in part of that weight.", "The empty d shell of Ca is projected on for the shares, and not for the counts.", "The d shell of Ca is wide enough to take in part of the neighbours' states, so its weight in the filled states can be too high.", "These states are calculated without spin–orbit coupling, which would split I 5p and Pb 6p.", "The remaining notes are on the crystal's structure and ground state.", "Without spin–orbit coupling, the gap in r²SCAN+rVV10 of a halide of Tl or Pb is typically about 10% too narrow.", "With spin–orbit coupling a gap in r²SCAN+rVV10 is usually too narrow, so it needn't be nearer the real one than the gap without."], "structure": {"cell": {"a": 4.529, "c": 63.448}, "sites": [["Ca", "3a", 0, 0, 0], ["Pb", "6c", 0, 0, 0.444], ["I", "6c", 0, 0, 0.0808], ["I", "6c", 0, 0, 0.1927], ["I", "6c", 0, 0, 0.3059]], "relaxed_in": "r²SCAN+rVV10", "starting_structure": "a calculated one, made by putting other elements into a structure from the Materials Project or the Crystallography Open Database and relaxing it with the learned potential PET-OMat"}, "values": {"filled_shells": {"Pb 6s": {"electrons_per_atom": 2.0, "centre_eV": -6.84, "lower_mark_eV": -8.5, "upper_mark_eV": -1.2}, "Pb 6p": {"electrons_per_atom": 1.6, "centre_eV": null, "lower_mark_eV": null, "upper_mark_eV": -1.4}, "I 5p": {"electrons_per_atom": 5.4, "centre_eV": -1.57, "lower_mark_eV": -2.8, "upper_mark_eV": -0.6}}, "shares_within_0.3_eV_of_the_valence_band_top_percent": {"I 5p": 85, "Pb 6s": 14, "Pb 6p": 1, "the rest": 1}, "shares_within_0.3_eV_of_the_conduction_band_bottom_percent": {"Pb 6p": 77, "I 5p": 8, "the rest": 15}, "shares_of_the_highest_filled_state_percent": {"I 5p": 85, "Pb 6s": 13, "the rest": 1}, "shares_of_the_lowest_empty_state_percent": {"Pb 6p": 80, "I 5p": 4, "the rest": 17}}, "ground_state": {"method": "r²SCAN+rVV10", "program": "our DFT code", "energy_above_hull_meV_per_atom": 2, "magnetic_order": "none"}, "notes_on_the_results": {"notes": ["Part of Pb 6p lies far down, among the s bands, which pull its lower mark down to −11.2 eV, and can pull its centre too, which comes out at −3.17 eV, so neither is given as a value."]}, "run_times": {"this_property": ["Our DFT code, r²SCAN+rVV10 single point with density of states, 2 runs (9 atoms, 7×7×7 k-mesh, 14×14×14 k-mesh for the density of states): 36 to 92 s each on 16 vCPUs.", "Of these, the runs added for the analysis of the shells (methods run: r²SCAN+rVV10) used 25 vCPU-minutes.", "Of these, the runs added for the analysis of the band edges (methods run: r²SCAN+rVV10) used 9.6 vCPU-minutes.", "A calculation may also rest on runs that weren't added for it."]}}